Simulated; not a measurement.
{"material": "amorphous SiO₂/largely crystalline HfO₂ with an oxide layer of 50% Al and 50% Dy", "family": "dipole layers between amorphous silica and largely crystalline hafnia", "design": {"dopant": "Al", "codopant": "Dy", "share": 50}, "added_cations_1e14_per_cm2": {"Al": 3.63, "Dy": 3.63}, "method": "Learned potentials made this structure. NEP89 quenched the two films, and PET-MAD relaxed them, and then, with every mass set to 25 u, melted the middle of the stack at 5000 K, held it at 3200 K for 4.5 ps, cooled it to 1400 K in 9 ps and then to 100 K, and relaxed it. r²SCAN in our DFT code at 500 eV (PAW, Γ point, dipole correction) then relaxed it for up to 12 steps, towards 0.12 eV/Å. Atoms tagged 0 stayed where the potentials put them, and those tagged 2 moved as one body. The undoped stacks' and crystalline oxides' values were calculated beforehand in our DFT code, with the same PAW files. A threshold shift is the vacuum step of a blank, which is the same stack with a layer of HfO₂, less this stack's. The learned potential is poor for open 4f shells, so it melted Y in place of Dy, and only the DFT relaxation tells the two apart. There Dy is trivalent, with its 4f electrons held in the core, so their levels are left out of the gap.", "check_against_measurements": "This method missed its check: for six elements, differences between mean shifts were 0.32 V off, where 0.25 was allowed and predicting no change gives 0.44. That supports a large change's direction, and not its size. The other quantities are unchecked. Measured with Al alone, in other stacks: +40 mV for each 10¹⁴/cm² (Suarez-Segovia et al., IEEE Electron Device Letters), and +0.12 V for 0.56 nm of its oxide (Zheng et al., IEEE Transactions on Electron Devices, 2022). Measured with Dy alone, in other stacks: about −0.25 V from a 1 nm cap, of which an unknown share reached the interface (Van Elshocht et al., Journal of Vacuum Science and Technology B 27, 209, 2009).", "limits": "There is no silicon channel, gate metal or fixed charge, and the layer was put at the interface by hand. The potentials have no explicit long-range electrostatics. PET-MAD's energies favour large dipoles more than r²SCAN's do, so it probably exaggerates differences between layers. The slab's free faces can set its gap. The melt's height is fixed by an assumed volume for each oxide, which the added thickness mostly repeats.", "note": "This is one small glass. Its step scatters from glass to glass by 0.6 to 1.2 V, depending on the layer, so only the mean of many is a prediction. A state's shares are as our DFT code divides it among the atoms, and another division would give other shares.", "caution": "Some of these results are doubtful; see the notes after them.", "zero_of_the_shifts": "The blank only adds HfO₂ to HfO₂, which should shift nothing, yet its vacuum step lies 0.26 ± 0.05 V from that of the stack with no layer, for an unknown cause. So the zero of these shifts is unsure by about that much, and those from the blank were mostly more negative than the measured ones. This layer's mean shift is negative from the blank and positive from the stack with no layer, so the calculation doesn't show which way it moves a threshold.", "threshold_shift_of_all_cells_V": {"mean": -0.203, "standard_error": 0.077, "cells": 127, "mean_from_the_stack_with_no_layer": 0.067}, "r2SCAN": {"vacuum_step_hafnia_less_silica_eV": -1.584, "slab_gap_eV": 3.862, "highest_filled_state_shares": {"Si": 0.0, "O": 0.94, "Hf": 0.03, "Dy": 0.02, "Al": 0.0}, "lowest_empty_state_shares": {"Si": 0.0, "O": 0.4, "Hf": 0.6, "Dy": 0.0, "Al": 0.0}, "threshold_shift_V": -0.11, "largest_force_left_eV_per_angstrom": 0.05, "dopants": {"Al": {"effective_coordination_number": 4.4, "oxygen_bond_angstrom": 1.815, "share_of_its_oxygens_on_Si": 0.5, "share_of_its_oxygens_on_Hf": 0.5}, "Dy": {"effective_coordination_number": 5.46, "oxygen_bond_angstrom": 2.242, "share_of_its_oxygens_on_Si": 0.33, "share_of_its_oxygens_on_Hf": 0.71}}, "Si_O_Si_bridges": 42, "oxygens_on_one_Si": 12, "O_O_bonds": 0}, "structure_from_the_learned_potentials": {"cell_angstrom": [10.5, 10.5, 29.0], "elements": "Si O O O O O Si O O O O O Si Si O Si O O O Si O O O Si O Si Si Si O O Si Si O Si Si Si O O O Si Si O Si O O Si O O O O O Si O Si O O O O Si O Si O Si O O O O O O O O O O O O O O O Hf Hf O O O O O Hf Hf Hf Hf O O O O O O O Hf O Hf Hf O Hf O Hf Hf O O O O O Hf O O O O O O Hf O O O Hf O O Hf Hf O Hf O O Hf O Hf Hf O Hf O O O O O O Hf Hf Dy O O O Al Dy O Al Al Al O O O O O Dy Dy O O O", "tags": "11011111001111111000010010000111011000100000100000101010101000101110011111122212122121211121221121222221222111211212211212111112221221221112221111111111111111111111", "positions_angstrom": [[0.65, 2.039, 11.753], [3.571, 4.447, 12.59], [5.498, 1.942, 7.874], [7.181, 7.347, 14.007], [10.041, 2.32, 12.858], [3.608, 7.834, 10.086], [2.516, 6.805, 9.511], [6.028, 1.775, 11.268], [8.62, 5.064, 6.774], [3.021, 6.167, 8.081], [2.036, 4.829, 16.294], [1.55, 3.343, 11.554], [4.896, 8.599, 10.673], [6.849, 2.835, 12.235], [5.452, 7.919, 12.018], [1.188, 7.11, 13.967], [7.358, 6.333, 11.627], [2.45, 4.68, 5.871], [6.457, 4.384, 8.103], [3.416, 8.642, 6.335], [3.221, 0.674, 7.514], [8.315, 5.667, 9.332], [1.993, 8.897, 7.131], [6.089, 3.212, 7.052], [9.724, 5.201, 11.682], [8.752, 9.887, 7.396], [2.376, 6.126, 6.566], [6.188, 8.374, 7.886], [5.011, 3.895, 6.048], [3.728, 1.724, 9.984], [2.142, 4.803, 11.942], [4.531, 1.178, 11.286], [9.232, 0.253, 6.097], [8.305, 5.236, 10.924], [3.589, 4.331, 16.061], [0.744, 7.982, 7.658], [3.233, 3.182, 7.867], [9.786, 8.64, 7.569], [1.111, 7.574, 9.19], [7.53, 5.58, 7.89], [8.826, 3.444, 6.676], [0.48, 1.343, 7.714], [0.002, 1.269, 6.155], [3.533, 9.895, 5.305], [7.531, 3.788, 11.121], [3.462, 3.5, 6.268], [7.404, 2.807, 6.204], [4.726, 8.61, 7.268], [8.807, 0.345, 8.716], [3.287, 2.171, 5.361], [8.218, 4.314, 13.703], [3.953, 1.818, 8.416], [3.846, 1.762, 12.648], [2.821, 0.724, 5.908], [2.276, 5.663, 10.609], [9.991, 2.781, 5.748], [5.747, 3.503, 13.297], [9.069, 2.975, 8.218], [7.02, 7.689, 12.424], [6.768, 6.92, 7.468], [9.789, 1.638, 8.775], [0.836, 6.633, 6.728], [4.136, 3.175, 13.407], [7.237, 9.408, 7.222], [4.486, 10.092, 11.138], [10.273, 1.702, 10.346], [1.21, 0.58, 12.213], [3.229, 7.18, 5.654], [1.272, 0.677, 5.394], [1.723, 10.116, 15.348], [6.899, 3.936, 16.589], [6.036, 8.605, 9.489], [1.321, 3.745, 18.231], [1.936, 7.352, 15.362], [1.043, 1.849, 19.791], [10.038, 5.414, 23.646], [1.981, 5.42, 23.685], [7.549, 3.672, 21.877], [8.661, 7.82, 15.44], [0.833, 0.164, 23.266], [8.987, 1.949, 19.987], [10.075, 3.664, 21.689], [1.982, 8.913, 23.685], [9.057, 0.292, 17.894], [4.782, 5.426, 23.627], [9.904, 7.025, 19.584], [3.413, 8.919, 22.151], [7.649, 5.192, 18.039], [10.338, 3.609, 19.618], [3.562, 8.915, 20.119], [4.784, 1.925, 23.629], [0.792, 5.469, 19.923], [10.075, 7.166, 21.689], [4.824, 7.171, 21.668], [9.398, 3.853, 17.753], [4.013, 1.926, 19.793], [8.666, 5.422, 22.173], [8.3, 7.22, 18.409], [8.665, 1.922, 22.173], [0.833, 7.166, 23.268], [7.551, 7.174, 21.878], [6.074, 0.174, 23.26], [4.783, 8.923, 23.625], [4.77, 10.463, 19.388], [0.834, 3.665, 23.268], [2.295, 0.166, 21.867], [4.823, 3.669, 21.672], [7.894, 8.971, 12.051], [1.375, 5.622, 13.15], [3.531, 5.404, 19.948], [6.075, 3.673, 23.26], [10.305, 3.992, 14.879], [6.782, 3.402, 19.107], [7.223, 5.424, 23.69], [9.176, 9.013, 19.976], [2.297, 3.669, 21.87], [10.038, 8.922, 23.645], [1.888, 8.659, 16.908], [8.794, 5.284, 19.982], [1.985, 1.915, 23.685], [10.056, 6.799, 14.166], [6.075, 7.173, 23.257], [8.817, 1.691, 15.632], [3.944, 3.696, 17.584], [4.624, 7.249, 19.479], [10.24, 0.358, 19.588], [3.621, 10.317, 17.813], [3.414, 1.918, 22.153], [7.226, 1.925, 23.695], [7.547, 0.175, 21.879], [4.947, 3.802, 19.423], [7.223, 8.925, 23.691], [3.413, 5.421, 22.153], [7.663, 9.238, 18.283], [2.294, 7.169, 21.866], [8.665, 8.924, 22.171], [6.007, 8.672, 19.311], [6.48, 0.485, 18.465], [3.353, 7.264, 17.91], [4.822, 0.172, 21.672], [10.043, 1.916, 23.641], [10.073, 0.162, 21.686], [2.104, 5.636, 18.389], [10.271, 0.304, 16.114], [8.944, 0.239, 12.279], [9.931, 10.151, 14.093], [3.615, 3.095, 14.938], [1.443, 8.362, 13.002], [9.852, 5.112, 13.483], [2.39, 1.652, 18.011], [8.092, 6.142, 16.215], [0.489, 3.704, 16.487], [1.19, 9.967, 13.642], [8.991, 2.78, 14.25], [7.447, 9.072, 16.373], [0.885, 1.977, 16.438], [1.014, 10.242, 18.066], [10.238, 8.709, 16.371], [0.841, 7.239, 18.163], [6.582, 5.227, 14.854], [7.704, 2.109, 17.556], [5.849, 5.738, 18.863], [4.564, 5.452, 15.552], [7.694, 1.81, 13.161]]}, "structure_after_r2SCAN": {"cell_angstrom": [10.5, 10.5, 29.0], "elements": "Si O O O O O Si O O O O O Si Si O Si O O O Si O O O Si O Si Si Si O O Si Si O Si Si Si O O O Si Si O Si O O Si O O O O O Si O Si O O O O Si O Si O Si O O O O O O O O O O O O O O O Hf Hf O O O O O Hf Hf Hf Hf O O O O O O O Hf O Hf Hf O Hf O Hf Hf O O O O O Hf O O O O O O Hf O O O Hf O O Hf Hf O Hf O O Hf O Hf Hf O Hf O O O O O O Hf Hf Dy O O O Al Dy O Al Al Al O O O O O Dy Dy O O O", "tags": "11011111001111111000010010000111011000100000100000101010101000101110011111122212122121211121221121222221222111211212211212111112221221221112221111111111111111111111", "positions_angstrom": [[0.776, 1.944, 11.655], [3.68, 4.346, 12.422], [5.498, 1.942, 7.874], [7.288, 7.384, 13.839], [10.253, 2.156, 12.838], [3.586, 7.842, 10.059], [2.507, 6.806, 9.491], [6.048, 1.736, 11.089], [8.62, 5.064, 6.774], [3.021, 6.167, 8.081], [2.098, 4.848, 15.985], [1.628, 3.269, 11.405], [4.895, 8.549, 10.645], [6.93, 2.771, 12.019], [5.473, 7.818, 11.949], [1.287, 7.049, 13.741], [7.368, 6.21, 11.588], [2.45, 4.68, 5.871], [6.457, 4.384, 8.103], [3.416, 8.642, 6.335], [3.221, 0.674, 7.514], [8.361, 5.715, 9.277], [1.993, 8.897, 7.131], [6.089, 3.212, 7.052], [9.801, 5.159, 11.516], [8.752, 9.887, 7.396], [2.376, 6.126, 6.566], [6.188, 8.374, 7.886], [5.011, 3.895, 6.048], [3.701, 1.661, 9.968], [2.235, 4.709, 11.819], [4.571, 1.113, 11.218], [9.232, 0.253, 6.097], [8.355, 5.186, 10.82], [3.66, 4.375, 15.792], [0.744, 7.982, 7.658], [3.233, 3.182, 7.867], [9.786, 8.64, 7.569], [1.098, 7.569, 9.192], [7.53, 5.58, 7.89], [8.826, 3.444, 6.676], [0.48, 1.343, 7.714], [0.002, 1.269, 6.155], [3.533, 9.895, 5.305], [7.592, 3.728, 10.903], [3.462, 3.5, 6.268], [7.404, 2.807, 6.204], [4.726, 8.61, 7.268], [8.807, 0.345, 8.716], [3.287, 2.171, 5.361], [8.295, 4.235, 13.445], [3.953, 1.818, 8.416], [3.933, 1.669, 12.602], [2.821, 0.724, 5.908], [2.332, 5.605, 10.521], [9.991, 2.781, 5.748], [5.86, 3.409, 13.133], [9.069, 2.975, 8.218], [7.068, 7.647, 12.257], [6.768, 6.92, 7.468], [9.789, 1.638, 8.775], [0.836, 6.633, 6.728], [4.253, 3.105, 13.276], [7.237, 9.408, 7.222], [4.526, 10.033, 11.135], [10.273, 1.668, 10.324], [1.379, 0.476, 11.969], [3.229, 7.18, 5.654], [1.272, 0.677, 5.394], [1.811, 10.107, 15.058], [6.949, 3.92, 16.291], [6.039, 8.579, 9.479], [1.399, 3.746, 17.918], [2.034, 7.342, 15.122], [1.127, 1.862, 19.473], [10.108, 5.422, 23.312], [2.051, 5.428, 23.351], [7.62, 3.68, 21.543], [8.78, 7.796, 15.23], [0.903, 0.172, 22.932], [9.063, 1.951, 19.648], [10.146, 3.671, 21.354], [2.053, 8.921, 23.351], [9.164, 0.289, 17.59], [4.853, 5.434, 23.293], [9.997, 7.032, 19.256], [3.484, 8.926, 21.816], [7.723, 5.183, 17.731], [10.42, 3.608, 19.299], [3.636, 8.92, 19.783], [4.855, 1.933, 23.294], [0.871, 5.463, 19.603], [10.145, 7.174, 21.355], [4.894, 7.178, 21.334], [9.47, 3.837, 17.454], [4.09, 1.935, 19.453], [8.736, 5.429, 21.839], [8.418, 7.232, 18.054], [8.736, 1.93, 21.839], [0.904, 7.174, 22.933], [7.622, 7.181, 21.543], [6.144, 0.182, 22.926], [4.853, 8.931, 23.29], [4.859, 10.471, 19.061], [0.905, 3.673, 22.934], [2.365, 0.174, 21.533], [4.893, 3.677, 21.338], [7.921, 8.897, 11.754], [1.471, 5.527, 13.018], [3.612, 5.427, 19.642], [6.146, 3.68, 22.926], [10.339, 3.99, 14.667], [6.861, 3.416, 18.812], [7.293, 5.431, 23.356], [9.259, 9.017, 19.654], [2.368, 3.677, 21.536], [10.109, 8.93, 23.311], [2.015, 8.672, 16.634], [8.872, 5.3, 19.655], [2.055, 1.923, 23.351], [10.15, 6.78, 13.934], [6.146, 7.181, 22.923], [8.865, 1.628, 15.359], [3.987, 3.815, 17.337], [4.714, 7.26, 19.152], [10.336, 0.363, 19.267], [3.738, 10.33, 17.478], [3.485, 1.926, 21.819], [7.296, 1.933, 23.361], [7.618, 0.183, 21.544], [5.034, 3.826, 19.13], [7.293, 8.933, 23.357], [3.484, 5.429, 21.819], [7.758, 9.253, 17.984], [2.365, 7.176, 21.532], [8.736, 8.932, 21.837], [6.088, 8.675, 18.976], [6.585, 0.491, 18.189], [3.465, 7.251, 17.581], [4.892, 0.18, 21.338], [10.113, 1.923, 23.307], [10.144, 0.17, 21.352], [2.201, 5.635, 18.084], [10.352, 0.284, 15.806], [9.033, 0.137, 12.016], [10.018, 10.004, 13.804], [3.716, 3.047, 14.796], [1.565, 8.261, 12.735], [9.92, 5.087, 13.3], [2.474, 1.651, 17.693], [8.204, 6.076, 15.921], [0.562, 3.695, 16.226], [1.299, 9.863, 13.371], [9.074, 2.733, 14.023], [7.563, 9.098, 16.082], [0.942, 1.967, 16.147], [1.137, 10.26, 17.776], [10.351, 8.706, 16.126], [0.967, 7.266, 17.895], [6.674, 5.223, 14.557], [7.794, 2.102, 17.291], [5.938, 5.746, 18.554], [4.633, 5.457, 15.204], [7.842, 1.74, 12.861]]}, "notes_on_the_results": {"known_limit": "Where our DFT code holds a lanthanide's 4f shell in the core, it uses pslibrary's PAW files with an added f projector. That projector was set by agreement with VASP, so a repeat in VASP isn't wholly independent. "}, "run_times": ["melt and quench of 2 cells with the learned potential PET-MAD, 64 runs (164 atoms): 2,225 to 6,183 s each on 4 vCPUs (AMD EPYC, Intel Xeon).", "r²SCAN relaxation in our DFT code, 128 runs (164 atoms): 113 to 864 s each on 16 vCPUs (AMD EPYC, Intel Xeon).", "HSE06 single point in our DFT code, 4 runs (164 atoms): 510 to 821 s each on 16 vCPUs (AMD EPYC, Intel Xeon)."]}